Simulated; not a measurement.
{"material": "amorphous SiO₂/largely crystalline HfO₂ with an oxide layer of Ga, at 10.9×10¹⁴ cations/cm²", "family": "thinner and thicker dipole layers between amorphous silica and largely crystalline hafnia", "design": {"dopant": "Ga", "codopant": null, "share": 50, "cations": 12}, "added_cations_1e14_per_cm2": {"Ga": 10.88}, "method": "Learned potentials made this structure. NEP89 quenched the two films, and PET-MAD relaxed them, and then, with every mass set to 25 u, melted the middle of the stack at 5000 K, held it at 3200 K for 4.5 ps, cooled it to 1400 K in 9 ps and then to 100 K, and relaxed it. r²SCAN at 500 eV (PAW, Γ point, dipole correction) then relaxed it for up to 12 steps, towards 0.12 eV/Å. Atoms tagged 0 stayed where the potentials put them, and those tagged 2 moved as one body. The undoped stacks' and crystalline oxides' values were calculated beforehand in the DFT code, with the same PAW files. A threshold shift is the vacuum step of a blank, which is the same stack with a layer of HfO₂, less this stack's. The blank's layer has as many cations as this one. What HSE06 adds to the blank is taken from a blank with eight. No cell was tested for whether bonds still join the silica to the hafnia.", "check_against_measurements": "At this dose the method failed its check. With La, Al and Y, mean shifts from the blank were 0.37 V off, where predicting no shift gives 0.29, though the three came out in the measured order. From the stack with no layer, which wasn't the check's zero, they were 0.20 V off. The measured values were interpolated or scaled from other doses, and the other elements and quantities are unchecked at this one. No measured shift was compared for Ga.", "limits": "There is no silicon channel, gate metal or fixed charge, and the layer was put at the interface by hand. The potentials have no explicit long-range electrostatics. PET-MAD's energies favour large dipoles more than r²SCAN's do, so it probably exaggerates differences between layers. The slab's free faces can set its gap. The melt's height is fixed by an assumed volume for each oxide, which the added thickness mostly repeats.", "note": "This is one small glass. Its step scatters from glass to glass by 0.6 to 1.2 V, depending on the layer, so only the mean of many is a prediction. A state's shares are as the DFT code divides it among the atoms, and another division would give other shares.", "zero_of_the_shifts": "The blank only adds HfO₂ to HfO₂, which should shift nothing, yet its vacuum step lies 0.41 ± 0.05 V from that of the stack with no layer, for an unknown cause. So the zero of these shifts is unsure by about that much, and those from the blank were mostly more negative than the measured ones.", "threshold_shift_of_all_cells_V": {"mean": 0.132, "standard_error": 0.076, "cells": 128, "mean_from_the_stack_with_no_layer": 0.542}, "r2SCAN": {"vacuum_step_hafnia_less_silica_eV": -1.297, "slab_gap_eV": 3.351, "highest_filled_state_shares": {"O": 0.95, "Si": 0.0, "Hf": 0.01, "Ga": 0.05}, "lowest_empty_state_shares": {"O": 0.57, "Si": 0.04, "Hf": 0.05, "Ga": 0.35}, "threshold_shift_V": -0.581, "largest_force_left_eV_per_angstrom": 0.119, "dopants": {"Ga": {"effective_coordination_number": 4.11, "oxygen_bond_angstrom": 1.875, "share_of_its_oxygens_on_Si": 0.38, "share_of_its_oxygens_on_Hf": 0.47}}, "Si_O_Si_bridges": 41, "oxygens_on_one_Si": 14, "O_O_bonds": 0}, "structure_from_the_learned_potentials": {"cell_angstrom": [10.5, 10.5, 30.0], "elements": "O O O O O O Si O O O O Si O Si O O O O O O Si Si O O O Si O O Si Si O O Si O O O Si Si O O O Si O Si O Si O O O O O Si Si Si O O Si Si O Si O Si O Si O O O Si O O O Si O O O Hf O O O Hf Hf Hf O O O Hf Hf O O O O O O O O O O O Hf O O Hf O Hf O Hf O O Hf Hf O O Hf O O Hf Hf Hf O O O O O Hf Hf Hf O O O O O O Hf O O O Hf Hf O O Hf Hf O O O Ga Ga O O O Ga O Ga Ga O Ga O Ga O O O Ga Ga O O O Ga O O Ga O Ga O O", "tags": "100011010110110101000100011010111101001101001011100110001101101100100010121122221211212212122221111112212112212121122112222121111212211211122212111111111111111111111111111111", "positions_angstrom": [[3.744, 4.862, 17.159], [0.661, 9.747, 8.366], [6.392, 0.08, 6.101], [7.056, 6.276, 7.991], [1.427, 1.454, 13.157], [6.75, 4.428, 10.083], [3.548, 4.322, 8.613], [0.56, 3.14, 11.407], [1.014, 5.761, 5.743], [2.204, 8.695, 10.36], [8.946, 8.157, 12.827], [2.032, 4.522, 6.042], [3.638, 7.022, 11.793], [6.416, 9.342, 10.115], [0.21, 8.219, 6.248], [8.655, 1.91, 9.603], [8.786, 9.761, 7.091], [3.682, 5.343, 9.836], [6.623, 9.384, 8.515], [3.448, 2.837, 9.26], [7.683, 5.137, 8.922], [3.567, 8.549, 11.264], [4.848, 4.446, 7.644], [6.923, 8.059, 6.166], [3.56, 4.6, 5.39], [10.281, 6.331, 9.704], [5.072, 4.761, 12.032], [0.083, 6.417, 8.154], [1.65, 10.038, 9.637], [8.781, 2.547, 8.115], [7.39, 8.179, 10.692], [2.514, 4.606, 12.182], [4.907, 9.321, 16.968], [6.804, 0.864, 14.302], [0.452, 0.403, 5.988], [10.483, 5.358, 12.793], [10.4, 6.648, 6.544], [6.131, 1.59, 6.668], [0.956, 5.433, 10.313], [10.156, 7.681, 10.552], [1.228, 3.154, 5.593], [0.936, 4.67, 11.727], [7.602, 1.926, 7.228], [0.953, 1.858, 6.554], [6.182, 5.679, 15.344], [5.069, 4.354, 6.037], [8.829, 5.707, 9.903], [4.903, 8.926, 10.425], [7.145, 3.272, 12.624], [2.431, 1.623, 7.164], [10.278, 2.245, 7.608], [0.43, 1.606, 11.828], [8.433, 0.822, 10.781], [3.51, 1.493, 8.356], [5.62, 2.829, 5.717], [5.017, 1.381, 7.822], [8.905, 8.46, 11.22], [6.67, 4.575, 11.76], [8.871, 6.285, 6.058], [3.75, 5.45, 11.459], [1.035, 0.609, 10.706], [7.275, 6.494, 6.399], [7.454, 5.845, 12.31], [7.582, 6.217, 15.905], [2.263, 4.556, 7.654], [8.531, 4.134, 7.983], [6.871, 0.307, 10.791], [10.399, 9.663, 6.92], [6.222, 5.468, 5.644], [3.064, 0.186, 9.165], [9.321, 1.379, 12.064], [7.186, 9.444, 6.98], [7.722, 7.819, 15.794], [4.027, 10.323, 24.598], [9.303, 7.146, 19.28], [7.454, 0.173, 19.033], [9.264, 2.676, 22.596], [7.523, 7.883, 24.552], [7.529, 10.326, 24.6], [5.774, 3.924, 24.18], [5.79, 2.718, 20.542], [7.526, 1.266, 23.075], [2.277, 6.891, 18.781], [9.345, 10.062, 19.16], [4.025, 2.63, 24.547], [0.794, 10.448, 18.8], [4.029, 6.51, 23.074], [9.276, 0.146, 22.786], [4.261, 3.908, 20.101], [4.024, 5.074, 24.606], [1.908, 4.462, 19.537], [2.27, 2.67, 22.595], [0.53, 5.07, 24.61], [9.271, 7.924, 22.594], [5.778, 0.147, 22.783], [7.263, 3.983, 20.282], [0.232, 1.103, 17.058], [5.768, 1.425, 19.032], [2.331, 2.797, 20.457], [7.339, 6.672, 21.03], [0.445, 1.907, 20.759], [5.779, 9.175, 24.172], [5.772, 2.674, 22.592], [3.838, 5.579, 19.054], [7.524, 5.075, 24.61], [9.099, 2.774, 20.416], [7.552, 1.427, 20.932], [0.52, 2.628, 24.55], [9.273, 3.925, 24.184], [5.782, 7.955, 20.444], [5.778, 5.394, 22.79], [3.996, 1.514, 20.972], [7.526, 6.514, 23.08], [3.967, 6.714, 20.898], [7.432, 9.18, 20.46], [2.28, 9.172, 24.173], [0.53, 6.508, 23.077], [7.724, 9.694, 15.136], [3.93, 8.076, 16.942], [2.286, 7.919, 22.588], [7.519, 2.632, 24.553], [4.033, 7.881, 24.546], [9.278, 5.398, 22.798], [2.321, 8.112, 20.506], [4.026, 1.261, 23.072], [0.481, 5.878, 19.054], [9.586, 4.551, 19.691], [7.778, 0.21, 16.911], [0.617, 9.279, 20.603], [0.535, 7.878, 24.544], [1.998, 9.657, 15.097], [2.278, 5.392, 22.787], [9.277, 9.177, 24.178], [2.342, 1.455, 18.991], [3.499, 4.301, 14.69], [0.528, 10.319, 24.603], [7.796, 5.711, 19.323], [4.031, 0.273, 19.262], [8.581, 2.039, 18.627], [2.274, 0.144, 22.784], [0.525, 1.26, 23.077], [2.276, 3.924, 24.18], [4.238, 9.29, 20.674], [5.779, 7.923, 22.588], [5.755, 6.402, 19.008], [2.479, 2.914, 14.082], [2.175, 5.071, 15.956], [5.874, 2.815, 15.648], [8.845, 5.671, 14.914], [9.512, 10.35, 14.782], [5.159, 1.063, 15.409], [0.737, 8.999, 17.24], [9.983, 4.381, 15.684], [7.28, 2.65, 14.308], [1.836, 6.725, 15.394], [4.967, 4.432, 15.762], [1.095, 3.7, 15.05], [9.318, 8.577, 20.54], [5.622, 9.595, 15.539], [5.751, 9.308, 18.426], [3.514, 9.581, 12.481], [2.658, 0.034, 13.664], [0.419, 10.193, 15.833], [7.927, 5.547, 17.33], [2.53, 9.459, 18.942], [0.444, 5.065, 17.124], [8.978, 6.307, 13.123], [8.756, 2.935, 15.542], [4.233, 0.341, 17.084], [2.2, 8.142, 16.374], [9.218, 9.921, 10.596], [8.989, 1.664, 16.867], [3.649, 1.44, 14.374], [0.82, 6.66, 20.959]]}, "structure_after_r2SCAN": {"cell_angstrom": [10.5, 10.5, 30.0], "elements": "O O O O O O Si O O O O Si O Si O O O O O O Si Si O O O Si O O Si Si O O Si O O O Si Si O O O Si O Si O Si O O O O O Si Si Si O O Si Si O Si O Si O Si O O O Si O O O Si O O O Hf O O O Hf Hf Hf O O O Hf Hf O O O O O O O O O O O Hf O O Hf O Hf O Hf O O Hf Hf O O Hf O O Hf Hf Hf O O O O O Hf Hf Hf O O O O O O Hf O O O Hf Hf O O Hf Hf O O O Ga Ga O O O Ga O Ga Ga O Ga O Ga O O O Ga Ga O O O Ga O O Ga O Ga O O", "tags": "100011010110110101000100011010111101001101001011100110001101101100100010121122221211212212122221111112212112212121122112222121111212211211122212111111111111111111111111111111", "positions_angstrom": [[3.728, 4.909, 17.002], [0.661, 9.747, 8.366], [6.392, 0.08, 6.101], [7.056, 6.276, 7.991], [1.413, 1.532, 13.036], [6.701, 4.457, 10.039], [3.548, 4.322, 8.613], [0.466, 3.132, 11.235], [1.014, 5.761, 5.743], [2.195, 8.663, 10.32], [8.928, 8.19, 12.788], [2.032, 4.522, 6.042], [3.544, 6.982, 11.816], [6.387, 9.315, 10.105], [0.21, 8.219, 6.248], [8.614, 1.929, 9.602], [8.786, 9.761, 7.091], [3.659, 5.348, 9.834], [6.623, 9.384, 8.515], [3.448, 2.837, 9.26], [7.683, 5.137, 8.922], [3.541, 8.506, 11.244], [4.848, 4.446, 7.644], [6.923, 8.059, 6.166], [3.56, 4.6, 5.39], [10.274, 6.344, 9.697], [5.028, 4.735, 12.012], [0.083, 6.417, 8.154], [1.656, 10.021, 9.621], [8.781, 2.547, 8.115], [7.385, 8.17, 10.671], [2.457, 4.49, 12.129], [4.862, 9.369, 16.756], [6.785, 0.908, 14.12], [0.452, 0.403, 5.988], [10.408, 5.31, 12.71], [10.4, 6.648, 6.544], [6.131, 1.59, 6.668], [0.978, 5.482, 10.301], [10.138, 7.706, 10.519], [1.228, 3.154, 5.593], [0.871, 4.632, 11.652], [7.602, 1.926, 7.228], [0.953, 1.858, 6.554], [6.173, 5.732, 15.199], [5.069, 4.354, 6.037], [8.837, 5.684, 9.916], [4.893, 8.825, 10.402], [7.164, 3.288, 12.494], [2.431, 1.623, 7.164], [10.278, 2.245, 7.608], [0.381, 1.614, 11.744], [8.377, 0.829, 10.761], [3.51, 1.493, 8.356], [5.62, 2.829, 5.717], [5.017, 1.381, 7.822], [8.892, 8.49, 11.181], [6.627, 4.6, 11.704], [8.871, 6.285, 6.058], [3.699, 5.419, 11.457], [1.006, 0.577, 10.676], [7.275, 6.494, 6.399], [7.38, 5.885, 12.263], [7.567, 6.268, 15.77], [2.263, 4.556, 7.654], [8.531, 4.134, 7.983], [6.823, 0.284, 10.791], [10.399, 9.663, 6.92], [6.222, 5.468, 5.644], [3.064, 0.186, 9.165], [9.283, 1.373, 12.035], [7.186, 9.444, 6.98], [7.703, 7.87, 15.663], [3.971, 10.409, 24.395], [9.258, 7.214, 19.087], [7.399, 0.234, 18.816], [9.208, 2.762, 22.393], [7.468, 7.969, 24.349], [7.473, 10.411, 24.397], [5.719, 4.01, 23.977], [5.743, 2.769, 20.339], [7.47, 1.351, 22.872], [2.223, 6.966, 18.577], [9.298, 10.146, 18.97], [3.969, 2.716, 24.344], [0.746, 10.54, 18.606], [3.974, 6.596, 22.871], [9.22, 0.232, 22.583], [4.216, 3.95, 19.879], [3.968, 5.159, 24.403], [1.87, 4.55, 19.382], [2.214, 2.756, 22.392], [0.474, 5.156, 24.407], [9.216, 8.01, 22.392], [5.722, 0.233, 22.58], [7.214, 4.034, 20.083], [0.199, 1.176, 16.879], [5.716, 1.485, 18.822], [2.287, 2.863, 20.25], [7.284, 6.752, 20.84], [0.4, 1.953, 20.553], [5.723, 9.261, 23.969], [5.716, 2.759, 22.389], [3.781, 5.643, 18.879], [7.469, 5.161, 24.407], [9.052, 2.829, 20.206], [7.496, 1.491, 20.729], [0.464, 2.714, 24.348], [9.218, 4.011, 23.982], [5.728, 8.02, 20.239], [5.722, 5.48, 22.587], [3.945, 1.573, 20.768], [7.47, 6.599, 22.877], [3.91, 6.785, 20.702], [7.377, 9.239, 20.241], [2.224, 9.258, 23.97], [0.474, 6.593, 22.875], [7.692, 9.719, 14.931], [3.876, 8.134, 16.73], [2.23, 8.005, 22.385], [7.463, 2.718, 24.35], [3.978, 7.967, 24.343], [9.222, 5.484, 22.595], [2.264, 8.185, 20.302], [3.97, 1.347, 22.87], [0.431, 5.939, 18.858], [9.546, 4.615, 19.521], [7.731, 0.256, 16.715], [0.565, 9.349, 20.403], [0.479, 7.964, 24.342], [1.954, 9.721, 14.912], [2.222, 5.478, 22.585], [9.221, 9.262, 23.975], [2.307, 1.542, 18.772], [3.523, 4.403, 14.533], [0.472, 10.405, 24.4], [7.751, 5.767, 19.161], [3.975, 0.341, 19.049], [8.527, 2.106, 18.419], [2.218, 0.23, 22.581], [0.469, 1.346, 22.874], [2.22, 4.01, 23.977], [4.187, 9.359, 20.461], [5.723, 8.008, 22.385], [5.704, 6.463, 18.825], [2.516, 3.04, 13.855], [2.17, 5.128, 15.783], [5.868, 2.857, 15.503], [8.837, 5.722, 14.802], [9.46, 10.455, 14.634], [5.15, 1.116, 15.222], [0.677, 9.069, 17.052], [10.0, 4.411, 15.496], [7.28, 2.682, 14.178], [1.762, 6.772, 15.226], [4.969, 4.482, 15.623], [1.112, 3.754, 14.86], [9.268, 8.658, 20.323], [5.597, 9.637, 15.338], [5.701, 9.362, 18.212], [3.514, 9.588, 12.413], [2.656, 0.131, 13.524], [0.387, 10.269, 15.649], [7.897, 5.584, 17.186], [2.468, 9.534, 18.74], [0.43, 5.087, 16.954], [8.934, 6.327, 13.024], [8.757, 2.981, 15.359], [4.191, 0.392, 16.869], [2.135, 8.197, 16.197], [9.175, 9.942, 10.539], [8.95, 1.696, 16.67], [3.668, 1.542, 14.165], [0.771, 6.736, 20.758]]}, "run_times": ["melt and quench of 2 cells with the learned potential PET-MAD, 64 runs (174 atoms): 2,351 to 6,699 s each on 4 vCPUs (AMD EPYC, Intel Xeon).", "r²SCAN relaxation, 128 runs (174 atoms): 99 to 1,350 s each on 16 vCPUs (AMD EPYC, Intel Xeon).", "HSE06 single point, 4 runs (174 atoms): 418 to 975 s each on 16 vCPUs (AMD EPYC, Intel Xeon)."]}